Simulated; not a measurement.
{"formula": "RbTl2Rh3F12", "space_group": "R-3m", "property": "refractive index and optical absorption", "method": {"name": "r²SCAN by independent particles, moved to HSE06's gap, without excitons, local fields, phonons or spin–orbit coupling", "program": "dft"}, "notes": ["If this gap lies between the filled and the empty d levels of Rh, excitations within that shell can absorb light far below it.", "The onsets share the error of HSE06's gap. In our tests on 13 compounds of Ru, Rh or Os without moments, to which it gave under 2.3 eV, HSE06's gap was always wider than the measured one, by 0.35 eV on average.", "In our tests on five halides of Tl or Pb, HSE06's gap with the coupling was 0.4 to 1.0 eV narrower than the measured one.", "The remaining notes are on the crystal's structure and ground state.", "In our tests on compounds of Rh, Ir, Pd, Pt or Au with oxygen or a halogen, the gap in r²SCAN was typically 30 to 50% narrower than HSE06's, which may itself be too wide."], "caution": "Some of these results are doubtful; see the notes after them.", "structure": {"cell": {"a": 7.377, "c": 18.609}, "sites": [["Rb", "3a", 0, 0, 0], ["Tl", "6c", 0, 0, 0.3687], ["Rh", "9d", 0.5, 0, 0.5], ["F", "18h", 0.1323, 0.8677, 0.1434], ["F", "18h", 0.1356, 0.8644, 0.7299]], "relaxed_in": "r²SCAN", "starting_structure": "a calculated one from the Alexandria database"}, "values": {"refractive_index_at_long_wavelengths": 1.81, "electronic_permittivity": 3.27, "refractive_index_at_589_nm": 1.87, "refractive_index_at_589_nm_by_polarisation": {"across c": 1.88, "along c": 1.84}, "birefringence_at_long_wavelengths": 0.014, "birefringence_at_589_nm": 0.043, "abbe_number": 16, "onset_of_direct_absorption_at_1_per_μm_eV": 3.41, "onset_above_band_gap_eV": 0.17, "onset_of_direct_absorption_at_10_per_μm_eV": 3.67, "direct_absorption_at_589_nm_per_μm": 0, "efficiency_of_an_ideal_solar_cell_0.5_μm_thick_by_direct_absorption_percent": 1.7}, "ground_state": {"method": "r²SCAN", "program": "dft", "energy_above_hull_meV_per_atom": 6, "magnetic_order": "none"}, "notes_on_the_results": {"notes": ["The shift to HSE06's gap, of 1.80 eV, is probably set by d or f levels. It would then be false for the other transitions, and this spectrum far from the real one.", "Every transition is moved up by 1.80 eV, which makes the least direct gap 3.24 eV, as in HSE06. That is also its band gap.", "The transition across r²SCAN's least direct gap, at Γ, is forbidden or nearly so: its Kane energy 2|p|²/m is under 0.01 eV. The first transition at that point whose mean Kane energy is 1 eV or more lies 2.01 eV higher.", "The polarisations' onsets lie close together: their spread, from where one reaches 1 per μm to where all do, is 0.01 eV.", "Up to 10 eV, the mean ε₂, smoothed by 0.1 eV, has peaks of 2.2 at 4.1 eV, 1.7 at 4.7 eV, 2.0 at 6.3 eV and 5.6 at 8.7 eV.", "The shift exceeds the gap that it corrects, so the strength of the absorption near the edge is uncertain. If p, d or f levels of Tl form a band edge, spin–orbit coupling mixes them, which can brighten a weak or forbidden transition, though not one that parity forbids.", "Spin–orbit coupling, which is left out, narrows the least direct gap by 0.11 eV, and may move the onsets by as much."], "on_the_method": {"known_error": "In our test on pyrite, in which so large a shift was set by d levels, this method put the edge of absorption over 1 eV too high."}}, "run_times": {"this_property": ["HSE06 single point (18 atoms, 4×4×4 k-mesh): 52 s on 16 vCPUs (Intel Xeon).", "r²SCAN single point with independent-particle optics (18 atoms, 4×4×4 k-mesh, 160 bands, k·p interpolation between the k-points): 76 s on 4 vCPUs (Intel Xeon).", "r²SCAN single point with independent-particle optics (18 atoms, 4×4×4 k-mesh, 1 k-point for the optics, 40 empty bands): 20 s on 4 vCPUs (Intel Xeon).", "Together these used 20 vCPU-minutes."]}}